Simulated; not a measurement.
{"formula": "Ca3PdAg2", "space_group": "P4/mmm", "property": "surface energy and work function", "of": {"face": "(1 0 1)", "termination": "CaAg, with CaPd at 1.16 Å beneath it as cut"}, "method": {"name": "r²SCAN on a slab", "program": "dft", "known_error": "In our r²SCAN tests, work functions were 0.2 eV too low on average and up to 0.7 (37 faces of 16 crystals), and five elements' mean surface energies within 21% of measurement; compounds' are untested."}, "notes": ["The surface stress is rough: in our test on one face of a metal, it went from 0.8 to 1.9 N/m with the mesh and the thickness.", "The cut breaks 19.3 Ca–Ag (3.17 to 3.18 Å), 9.6 Ca–Ca (3.35 to 3.63 Å), 9.6 Ca–Pd (3.07 Å) and 4.8 Ag–Ag (3.63 Å) bonds per nm², for the two new faces together.", "The slab is bare and stoichiometric. A learned potential (PET-OMat) chose its cut and starting positions, from which r²SCAN relaxed it. A reconstruction may have been missed, and no other thickness was tried."], "values": {"surface_energy_J_per_m2": 0.82, "work_function_eV": 3.04, "tensile_surface_stress_averaged_over_directions_N_per_m": -0.1, "outer_atoms_move_out_from_slab_middle_A": {"Ag": -0.17, "Ca": -0.12}}, "structure": {"cell": {"a": 3.631, "c": 10.836}, "sites": [["Ca", "1a", 0, 0, 0], ["Ca", "2g", 0, 0, 0.3452], ["Pd", "1d", 0.5, 0.5, 0.5], ["Ag", "2h", 0.5, 0.5, 0.1735]], "relaxed_in": "r²SCAN", "starting_structure": "a calculated one from the Alexandria database", "slab": {"atoms": 30, "thickness_A": 17.2, "surface_cell": {"a": 3.63, "b": 11.43, "gamma": 90.0}}}, "ground_state": {"method": "r²SCAN", "program": "dft", "energy_above_hull_meV_per_atom": 27, "magnetic_order": "none"}, "run_times": {"this_property": ["The learned potential PET-OMat, first guess at the structure, which DFT may not use (6 atoms): 9 s on 4 vCPUs (AMD EPYC).", "The learned potential PET-OMat, screening and relaxations of candidate slabs, 3 runs (at most 112 atoms): from 23 s (1 face) to 2.7 min (14 faces) on 16 vCPUs, summing to 3.7 min.", "r²SCAN relaxation in a fixed cell, 2 runs (30 atoms, cell with vacuum, 4 steps): 75 s (30 k-points) and 3.0 min (40 k-points) on 16 vCPUs (Intel Xeon).", "r²SCAN relaxation in a fixed cell (6 atoms, 100 k-points, cell with vacuum, 5 steps): 28 s on 4 vCPUs (Intel Xeon).", "r²SCAN single point, 2 runs (30 atoms, cell with vacuum): 63 s (75 k-points) and 97 s (60 k-points) on 16 vCPUs (Intel Xeon).", "r²SCAN single point, 4 runs (6 atoms): from 38 s (225 k-points, cell with vacuum) to 87 s (1,560 k-points) on 4 vCPUs (Intel Xeon), summing to 3.9 min.", "Together these used 3.1 vCPU-hours.", "These runs were for 3 cuts of its faces together."]}}